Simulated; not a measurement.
{"formula": "ZnCr2O4", "space_group": "Fd-3m", "property": "the gap and the moments in a hybrid functional", "method": {"name": "a hybrid functional, starting from the crystal as relaxed in r²SCAN+U (U = 1 eV on Cr)", "program": "dft", "settings": {"hybrid": "r2SCANh"}, "run_in": "r²SCANh", "as_run": ["The DFT code calculated the crystal as relaxed in r²SCAN+U, with no atom moved and in its magnetic order, in r²SCANh, which has 10% exact exchange at every range, with the rest of exchange and correlation from r²SCAN."], "in_general": "Bands and any moments are made self-consistent in the hybrid from the ground state's magnetic order, with atoms held and without spin–orbit coupling. The less a crystal screens, the more exact exchange it needs. In our tests against 125 nonmagnetic solids' measured gaps, HSE06 was mostly nearer where PBE0 gave under 5 eV, which averaged 0.5 too wide. PBE0 was nearer above. Beyond 6.5 eV both fell short. The DFT code gives the levels and the moments, and our own scripts find the band edges among them."}, "notes": ["The DFT code calculated the crystal as relaxed in r²SCAN+U, with no atom moved and in its magnetic order, in r²SCANh, which has 10% exact exchange at every range, with the rest of exchange and correlation from r²SCAN."], "values": {"band_gap_by_r²SCANh_in_eV": 4.02}, "structure": {"origin_choice": 2, "cell": {"a": 8.33}, "sites": [["Zn", "8a", 0.125, 0.125, 0.125], ["Cr", "16d", 0.5, 0.5, 0.5], ["O", "32e", 0.2611, 0.2611, 0.2611]], "relaxed_in": "r²SCAN+U (U = 1 eV on Cr)", "starting_structure": "a measured one from the Crystallography Open Database"}, "notes_on_the_results": {"notes": ["Band gap (r²SCANh): 4.02 eV, direct. That is in the zone of the magnetic cell, which is twice as large as the crystal's primitive cell and folds its bands. r²SCAN+U's own gap is 3.09 eV, and direct.", "Moments in r²SCANh: Cr 2.45 (2.43 before) μB, with a net moment of 0.00 μB per formula unit."]}, "run_times": {"this_calculation": ["r²SCANh single point (28 atoms, 32 k-points, spin-polarised): 2.2 min on 16 vCPUs (Intel Xeon)."]}}